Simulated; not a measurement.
{"formula": "Fe10O11F9", "space_group": "P1", "property": "band gap", "method": {"name": "HSE06, without phonons or spin–orbit coupling", "program": "dft", "known_error": "In our tests on 44 magnetic insulators of 3d metals, HSE06 missed the measured gap, mostly an edge of absorption, by 0.7 eV on average, and was usually too wide."}, "notes": ["Whether the gap is direct is judged in the zone of the magnetic cell, which is twice as large as the crystal's primitive cell and folds its bands.", "HSE06 can hold up moments and open a false gap in a compound that is really a metal, as many with one d electron or a mixed valence are.", "The remaining notes are on the crystal's structure and ground state.", "r²SCAN+U can choose the wrong magnetic order, or give one to a crystal that really has none."], "structure": {"cell": {"a": 4.652, "b": 4.646, "c": 15.119, "alpha": 89.7, "beta": 89.55, "gamma": 88.81}, "sites": [["Fe", "1a", 0, 0, 0], ["Fe", "1a", 0.0035, 0.9932, 0.2014], ["Fe", "1a", 0.0255, 0.9424, 0.4008], ["Fe", "1a", 0.0692, 0.9409, 0.7996], ["Fe", "1a", 0.4846, 0.4292, 0.6973], ["Fe", "1a", 0.4875, 0.4304, 0.8996], ["Fe", "1a", 0.4981, 0.4113, 0.306], ["Fe", "1a", 0.5023, 0.4094, 0.1017], ["Fe", "1a", 0.5667, 0.4777, 0.4938], ["Fe", "1a", 0.9899, 0.9932, 0.6003], ["O", "1a", 0.196, 0.1503, 0.1009], ["O", "1a", 0.1996, 0.1306, 0.3044], ["O", "1a", 0.2081, 0.1449, 0.6978], ["O", "1a", 0.208, 0.1457, 0.8997], ["O", "1a", 0.3156, 0.6507, 0.3983], ["O", "1a", 0.3335, 0.6363, 0.7988], ["O", "1a", 0.6907, 0.2558, 0.2035], ["O", "1a", 0.696, 0.2663, 0.9989], ["O", "1a", 0.7093, 0.2814, 0.5986], ["O", "1a", 0.7263, 0.2449, 0.3991], ["O", "1a", 0.8446, 0.779, 0.4978], ["F", "1a", 0.2276, 0.1686, 0.5014], ["F", "1a", 0.2949, 0.6458, 0.2005], ["F", "1a", 0.2958, 0.6547, 0.0015], ["F", "1a", 0.3163, 0.6702, 0.5978], ["F", "1a", 0.7176, 0.2354, 0.7987], ["F", "1a", 0.7971, 0.7577, 0.1004], ["F", "1a", 0.8064, 0.7446, 0.2972], ["F", "1a", 0.8169, 0.7539, 0.6999], ["F", "1a", 0.8153, 0.7511, 0.8994]], "relaxed_in": "r²SCAN+U (U = 2.5 eV on Fe)", "starting_structure": "a calculated one from the Materials Project"}, "values": {"band_gap_eV": 1.01, "gap_type": "indirect, but nearly direct", "least_direct_gap_eV": 1.03, "sizes_of_the_largest_moments_within_atomic_spheres_μB": {"Fe": 3.94, "O": 0.12}}, "ground_state": {"method": "r²SCAN+U", "program": "dft", "energy_above_hull_meV_per_atom": 38, "band_gap_eV": 0.29, "magnetic_order": "antiferromagnetic"}, "run_times": {"this_property": ["HSE06 single point with band energies, 2 runs (60 atoms, 12 k-points, spin-polarised): 4.8 min (bands at 3 k-points) and 4.8 min (bands at 8 k-points) on 32 vCPUs (Intel Xeon)."]}}